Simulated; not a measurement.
{"formula": "C4H16In2N2Sb2Se7", "space_group": "C2/c", "property": "point defect", "of": {"defect": "H vacancy", "site_is_one_of": [["H", "8f", 0.1386, 0.0699, 0.3396], ["H", "8f", 0.1553, 0.1392, 0.2134], ["H", "8f", 0.1706, 0.3345, 0.286], ["H", "8f", 0.1777, 0.1733, 0.7802], ["H", "8f", 0.2225, 0.1972, 0.9038], ["H", "8f", 0.2346, 0.1257, 0.4197], ["H", "8f", 0.2186, 0.3896, 0.1369], ["H", "8f", 0.2555, 0.2147, 0.3005]]}, "method": {"name": "r²SCAN+rVV10 supercell at one k-point, searched from several starting structures in PBEsol, corrected for its size, and set against HSE06's band edges", "program": "VASP 6.6.1, with our DFT code for the band edges and the permittivity, and pydefect 0.10.1 for the correction"}, "notes": ["The remaining notes are on the crystal's structure and ground state.", "The gap in r²SCAN+rVV10 is typically 20 to 30% too narrow, by our tests."], "caution": "Some of these results are doubtful; see the notes after them.", "values": {"stable_charges": null, "transition_levels": null, "formation_energy_with_fermi_level_at_valence_band_top_eV": null, "formation_energy_with_fermi_level_in_mid_gap_eV": null}, "structure": {"cell": {"a": 19.93, "b": 7.222, "c": 17.127, "beta": 123.77}, "sites": [["N", "8f", 0.1959, 0.0755, 0.3527], ["H", "8f", 0.1386, 0.0699, 0.3396], ["H", "8f", 0.1553, 0.1392, 0.2134], ["H", "8f", 0.1706, 0.3345, 0.286], ["H", "8f", 0.1777, 0.1733, 0.7802], ["H", "8f", 0.2225, 0.1972, 0.9038], ["H", "8f", 0.2346, 0.1257, 0.4197], ["H", "8f", 0.2186, 0.3896, 0.1369], ["H", "8f", 0.2555, 0.2147, 0.3005], ["In", "8f", 0.0453, 0.2656, 0.8925], ["Sb", "8f", 0.0345, 0.2378, 0.452], ["C", "8f", 0.1942, 0.2007, 0.2829], ["C", "8f", 0.2212, 0.1157, 0.8495], ["Se", "4e", 0, 0.9471, 0.25], ["Se", "8f", 0.0824, 0.3775, 0.6145], ["Se", "8f", 0.1263, 0.4328, 0.4193], ["Se", "8f", 0.1362, 0.037, 0.0282]], "relaxed_in": "r²SCAN+rVV10", "starting_structure": "a measured one from the Crystallography Open Database"}, "ground_state": {"method": "r²SCAN+rVV10", "program": "our DFT code", "energy_above_hull_meV_per_atom": 27, "magnetic_order": "none"}, "notes_on_the_results": {"notes": ["Charges from +3 to −1 were calculated, in a supercell of 132 atoms whose images lie 10.6 Å apart. There, at one mean-value k-point, away from Γ, VASP relaxed twelve defect structures with PBEsol, and then, with r²SCAN+rVV10, the best at each charge that the defect held. A relaxation stops, often at its first step in the second functional, once it is predicted to gain under 4 meV more in the first or 8 meV in the second, and that gain is counted. One that runs out of steps may have up to 50 meV left. The size correction (after Kumagai and Oba) uses a static permittivity of 7.0 to 10.3 by axis. Of the eight sites that H has, only three were calculated.", "The band edges are HSE06's, by our DFT code, 3.0 eV apart. Aligned by the mean electrostatic potential, HSE06's valence-band top lies 0.25 eV below r²SCAN+rVV10's, and its conduction-band bottom 0.29 eV above r²SCAN+rVV10's, whose gap is 2.45 eV with the supercell's settings. These values leave out spin–orbit coupling, which narrows the ground state's gap by 0.04 eV. Unless it is said below, a deep level stays put while those edges move, so its depth changes by that edge's shift.", "The defect's levels aren't settled, since at a charge of +3, +2, 0 and −1 a run didn't finish or didn't settle.", "The study goes on without counting those runs of the defect, so none of the numbers below is settled. That leaves no calculated state at a charge of +3 and +2, though one there may be stable. It may lie far lower, so any formation energy below may be far too high, and any charge beyond those that were calculated is a guess. As the Fermi level rises through the gap, the defect's charge goes from +1 to −1. (+1/−1) lies 1.91 eV above the valence-band top and 1.09 eV below the conduction-band bottom. It takes more than one electron at once, but there the charge 0 lies 0.00 eV higher with its electron self-trapped (and its self-interaction taken out), so near that a negative U isn't shown.", "At a charge of +1, one H atom nearby moves 2.5 Å, into the empty site (so that the vacancy is then on that atom's site), and then has 1 C at 1.09 Å, while 4 other H atoms move 1.7 to 2.2 Å, and 4 atoms have between them formed 1 C–Se bond of 1.97 Å and 1 Sb–Se bond of 2.96 Å. At a charge of −1, one H atom nearby moves 2.5 Å, into the empty site (so that the vacancy is then on that atom's site), and then has 1 C at 1.09 Å, while 4 other H atoms move 1.8 to 2.1 Å, and 4 atoms have between them formed 1 C–Se bond of 1.96 Å and 1 Sb–Se bond of 2.97 Å.", "Formation energy, not settled: 1.77 eV with the Fermi level in mid-gap (0.27 eV at the valence-band top and 1.08 eV at the conduction-band bottom), with a chemical potential, counted from the element at 0 K, of −0.32 eV for H, in equilibrium with elemental C, solid CH₄ from the Materials Project and solid NH₃ from the Materials Project. By these energies the crystal can't form from H₂ and N₂ at 1000 K and 1 bar (−0.71 eV for H and −1.03 eV for N), so, of the growths that its competing phases allow, the one that needs the least of those gases is taken, whether or not it is the best. These energies put the crystal 27 meV per atom above its competing phases of other formulas, which is within the functional's error, so it is taken as level with them, which narrows the chemical potentials' range or fixes them.", "At a charge of 0 the defect can capture a hole from the valence-band top, which frees 1.91 eV. Its luminescence isn't settled, since its levels aren't, so these numbers are only for information. The atoms then move, by 8.8 amu^½ Å in mass-weighted distance, and give 0.85 eV to phonons, so the emission peaks at 1.06 eV. Of that relaxation, 0.14 eV is the correction for the cell's size, mostly for the ions' polarisation beyond it. The motion and its forces are only those within the cell. By the forces that set off that motion, the phonons' mean energy is 26 meV, and so the Huang–Rhys factor is 33. That makes the band 0.35 eV wide at half its height in the cold, and 0.51 eV at 300 K. The two states' parabolas cross 0.33 eV up, which is the classical barrier to capture without light. Any error in HSE06's gap passes into these energies. This capture is at the level (+1/0), 1.91 eV above the valence-band top and 1.09 eV below the conduction-band bottom. That isn't among the levels above, since the state at a charge of 0 misses being stable by 0.00 eV where it comes nearest. In that state the electron traps itself. 38% of its orbital is on one In, with 41% in all on three Se nearby. The In's 4 bonds to Se, of 2.55 to 2.73 Å, lengthen by between 0.11 and 0.31 Å. At one Se, the angle between its two bonds closes from 108° to 92°. Another bond of 3.03 Å, between one Sb and one Se, shortens by 0.24 Å.", "At a charge of +3, +2, 0 and −1 at least one starting structure didn't settle, or rearranged the whole cell, and is left out. It didn't settle on every site, so a lower one may have been missed.", "At a charge of +1 and −1 the vacancy has moved from the site that is named to a neighbouring one, which may be of another kind. Only the nearest neighbours are listed, so longer bonds may be left out."], "on_the_method": {"known_error": "This sort of defect wasn't checked systematically, but donors' levels deeper than 0.1 eV were 0.4 eV from measured ones on average, and anion vacancies' 0.6 eV; formation energies were 0.5 eV off for Schottky and Frenkel pairs, nearly all in halides, and a like calculation of neutral oxygen vacancies was 0.8 eV off."}}, "run_times": {"this_property": ["Our DFT code, r²SCAN single point, 2 runs (66 atoms): 12 s (15 k-points) and 24 s (48 k-points) on 16 vCPUs (AMD EPYC).", "Our DFT code, r²SCAN single point with band energies, 4 runs (66 atoms): from 18 s (24 k-points, bands at 4 k-points) to 69 s (15 k-points, bands at 52 k-points) on 16 vCPUs (AMD EPYC), summing to 2.8 min.", "Our DFT code, HSE06 single point with band energies (66 atoms, 5 k-points, bands at 4 k-points): 6.7 min on 32 vCPUs (AMD EPYC).", "Our DFT code, r²SCAN DFPT Γ-point phonons, permittivity and Born charges with their ground state (66 atoms, 24 k-points, further k-points of its own for the field's response): 9.2 min on 16 vCPUs (AMD EPYC).", "Our DFT code, r²SCAN DFPT Γ-point phonons with their ground state (66 atoms, 72 k-points): 28 min on 16 vCPUs (AMD EPYC).", "pydefect, finite-size charge corrections, 29 runs: 2 to 12 s each on 4 vCPUs, summing to 2.6 min.", "Its runs, timed or not, include those on the perfect crystal, and any on an element, but not those behind its hull of competing phases."]}}